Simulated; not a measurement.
{"formula": "Ni8PtP2", "space_group": "Cm", "property": "relaxed structure and formation energy", "method": {"name": "r²SCAN", "program": "dft", "known_error": "On alloys and other crystals with few anions or none in our tests, it missed measured formation enthalpies by 0.05 eV per atom and volumes by 1.5% on average. Its competing phases and elements may have used any of our builds. Put on one zero, their energies agreed within 0.13 meV per atom in nine of ten, but about one magnetic run in fifty ended in another state."}, "notes": ["The values with spin–orbit coupling rest on a further run, with no atom moved. All the others leave it out.", "The hull is built from a list of measured and predicted phases of these elements, in the same method. Most of those were relaxed by a learned potential and then loosely by DFT, which in a few left the potential's cell as it was.", "In our tests the cohesive energies of 22 transition metals missed by 0.4 eV per atom on average, and a compound carries its elements' errors in proportion.", "The states at the Fermi level are averaged over about 0.1 eV.", "A label such as Ni1 counts that element's sites, in the structure's order.", "The formation energy is relative to ferromagnetic fcc Ni, fcc Pt and black P (measured enthalpies usually start from red P or else from white P, which lies higher).", "Our list of phases has no other structure of this formula, so none was compared."], "values": {"formation_energy_eV_per_atom": -0.24, "energy_above_hull_meV_per_atom": 107, "cohesive_energy_eV_per_atom": 4.76, "band_gap_eV": 0.0, "states_at_fermi_level_per_eV_per_atom": 0.78, "unenhanced_sommerfeld_coefficient_mJ_per_K2_per_mol_of_atoms": 1.84, "density_g_per_cm3": 9.74, "volume_Å3_per_atom": 11.27, "magnetic_order": "none", "formation_energy_with_spin_orbit_eV_per_atom": -0.241, "band_gap_with_spin_orbit_eV": 0.0, "states_at_fermi_level_with_spin_orbit_per_eV_per_atom": 0.8, "dimensions_of_bonding": 3, "is_polar": true, "nearest_neighbours_Å": {"Ni–P": 2.19, "Ni–Pt": 2.5}, "neighbours": {"Ni1": "2 P at 2.20 Å, 6 Ni at 2.36 to 2.64 Å and 2 Pt at 2.56 and 2.80 Å", "Ni2": "2 P at 2.24 Å, 8 Ni at 2.36 to 2.67 Å and 2 Pt at 2.54 and 2.72 Å", "Ni3": "1 P at 2.19 Å, 8 Ni at 2.46 to 2.72 Å and 2 Pt at 2.52 and 2.58 Å", "Ni4": "3 P (1 at 2.19, 1 at 2.28 and 1 at 2.65 Å), 8 Ni at 2.47 to 2.72 Å and 1 Pt at 2.65 Å", "Ni5": "3 P (1 at 2.24, 1 at 2.25 and 1 at 2.73 Å), 8 Ni at 2.47 to 2.66 Å and 1 Pt at 2.50 Å", "Pt": "12 Ni at 2.50 to 2.80 Å", "P": "9 Ni (7 at 2.19 to 2.28 and 2 at 2.65 to 2.73 Å)"}, "lowest_mixture_of_other_formulas": [{"formula": "Ni3P", "space_group": "I-4", "share_of_atoms": 0.727, "formation_energy_eV_per_atom": -0.438, "structure_is_from": "the Materials Project"}, {"formula": "Ni3Pt", "space_group": "Pm-3m", "share_of_atoms": 0.182, "formation_energy_eV_per_atom": -0.09, "structure_is_from": "the Materials Project"}, {"formula": "NiPt", "space_group": "P4/mmm", "share_of_atoms": 0.091, "formation_energy_eV_per_atom": -0.132, "structure_is_from": "the Materials Project"}], "energy_above_that_mixture_meV_per_atom": 107}, "structure": {"cell": {"a": 6.031, "b": 11.584, "c": 4.254, "beta": 123.49}, "sites": [["Ni", "2a", 0, 0, 0], ["Ni", "2a", 0.2155, 0, 0.6766], ["Ni", "4b", 0.0916, 0.3844, 0.7249], ["Ni", "4b", 0.4004, 0.1955, 0.0711], ["Ni", "4b", 0.4208, 0.3168, 0.5808], ["Pt", "2a", 0.6755, 0, 0.2823], ["P", "4b", 0.1694, 0.1578, 0.3407]], "relaxed_in": "r²SCAN", "before_relaxation": {"source": "a calculated one from the Alexandria database", "space_group": "Cm", "cell": {"a": 6.086, "b": 11.722, "c": 4.305, "beta": 123.67}, "sites": [["Ni", "2a", 0, 0, 0], ["Ni", "2a", 0.2132, 0, 0.6748], ["Ni", "4b", 0.0922, 0.3842, 0.7272], ["Ni", "4b", 0.3984, 0.1953, 0.0699], ["Ni", "4b", 0.4171, 0.3165, 0.5751], ["Pt", "2a", 0.6726, 0, 0.2821], ["P", "4b", 0.1676, 0.1575, 0.3393]]}}, "notes_on_the_results": {"notes": ["DFT reaches this structure both by itself and after a learned potential has taken the relaxation's first steps. No distortion of lower symmetry was looked for, except any that an order of spins or orbitals brings, so the crystal may be unstable against one.", "Through their 2 P, Ni1 and Ni2 each share an edge with 1 Ni, and corners with 14 Ni (Ni–P–Ni 64 to 159°). Through its 1 P, Ni3 shares corners with 8 Ni (Ni–P–Ni 61 to 142°). Through their 3 P, Ni4 and Ni5 each share edges with 3 Ni, and corners with 18 Ni (Ni–P–Ni 61 to 164°). That count leaves out Pt.", "No lower state came from starting with parallel or opposed spins."]}, "run_times": {"relaxation_and_ground_state": ["The learned potential PET-OMat, first guess at the structure, which DFT may not use (11 atoms): 8 s on 4 vCPUs (Intel Xeon).", "r²SCAN single point, 4 runs (11 atoms): from 16 s (360 k-points, light settings) to 23 s (75 k-points, spin-polarised) on 4 vCPUs (AMD EPYC), summing to 76 s.", "r²SCAN single point, 9 runs: from 14 s (11 atoms, 720 k-points) to 63 s (22 atoms, 180 k-points, spin-polarised, light settings) on 16 vCPUs (AMD EPYC), summing to 5.2 min.", "r²SCAN relaxation, 4 runs (11 atoms): from 13 s (300 k-points, 2 steps) to 47 s (320 k-points, 10 steps) on 16 vCPUs, summing to 1.9 min.", "r²SCAN single point with band energies (11 atoms, 360 k-points, bands at 511 k-points): 28 s on 16 vCPUs (AMD EPYC).", "r²SCAN single point with density of states (11 atoms, 175 k-points, 1,400-point k-mesh for the density of states): 21 s on 16 vCPUs (AMD EPYC).", "r²SCAN+SOC single point with density of states (11 atoms, 175 k-points, 1,400-point k-mesh for the density of states): 73 s on 16 vCPUs (AMD EPYC).", "Together these used 2.5 vCPU-hours."]}}